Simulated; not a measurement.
{"formula": "RbLaO2", "space_group": "R-3m", "property": "infrared spectrum", "method": {"name": "r²SCAN, from the harmonic vibrations at Γ and the Born charges", "program": "dft", "known_error": "In our tests of r²SCAN on 200 measured infrared and Raman lines of 41 crystals, half of the frequencies were within 1.6% and nine in ten within 7%, soft ones worst, but no intensity was compared with a measurement."}, "notes": ["By symmetry, the optical modes are A1g + Eg, seen in Raman spectra alone; and 2A2u + 2Eu, seen in infrared spectra alone.", "Only a few kinds of bond are examined in naming a mode's motion, so it may also stretch others.", "The lines are at their harmonic, transverse frequencies. Stability away from Γ wasn't calculated. Intensities are areas, averaged over directions and for a mole of the formula as it's written. A relative one has the largest as 100, and is null where symmetry forbids the line. Brackets give the direction of the field that is absorbed. Only the main shares of the kinetic energy are given.", "The remaining notes are on the crystal's structure and ground state.", "The gap in r²SCAN is typically 20 to 30% too narrow, by our tests."], "structure": {"cell": {"a": 3.738, "c": 19.607}, "sites": [["Rb", "3a", 0, 0, 0], ["La", "3b", 0, 0, 0.5], ["O", "6c", 0, 0, 0.2275]], "relaxed_in": "r²SCAN", "starting_structure": "a measured one from the Crystallography Open Database"}, "values": {"infrared_active_lines": 4, "strongest_line_cm-1": 193, "its_intensity_km_per_mol": 2178, "total_intensity_km_per_mol": 2770, "highest_polar_longitudinal_frequency_cm-1": 474, "lines": [{"frequency_cm-1": 63, "symmetry": "Eu (⊥ c)", "relative_intensity": 0, "raman_active": false, "kinetic_energy": "Rb 66%, La 31%"}, {"frequency_cm-1": 130, "symmetry": "A2u (∥ c)", "relative_intensity": 5, "raman_active": false, "kinetic_energy": "Rb 65%, La 20%, O 15%"}, {"frequency_cm-1": 193, "symmetry": "Eu (⊥ c)", "relative_intensity": 100, "raman_active": false, "kinetic_energy": "O 85%", "motion": "stretches La–O"}, {"frequency_cm-1": 277, "symmetry": "Eg", "relative_intensity": null, "raman_active": true, "kinetic_energy": "O 100%", "motion": "stretches La–O"}, {"frequency_cm-1": 285, "symmetry": "A2u (∥ c)", "relative_intensity": 22, "raman_active": false, "kinetic_energy": "O 72%, La 26%"}, {"frequency_cm-1": 418, "symmetry": "A1g", "relative_intensity": null, "raman_active": true, "kinetic_energy": "O 100%"}]}, "ground_state": {"method": "r²SCAN", "program": "dft", "energy_above_hull_meV_per_atom": 0, "magnetic_order": "none"}, "notes_on_the_results": {"notes": ["The Born charges, as means over directions and each element's atoms, are 1.23 for Rb, 3.84 for La and −2.53 for O. A line's dipole needn't follow from the mean Born charges, since their principal values run from 2.55 to 4.48 for La."]}, "run_times": {"this_property": ["r²SCAN DFPT Γ-point phonons, permittivity and Born charges with their ground state (4 atoms, 108 k-points, further k-points of its own for the field's response): 24 s on 4 vCPUs (Intel Xeon)."]}}